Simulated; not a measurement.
{"formula": "W3Te4Se2", "space_group": "P3m1", "property": "band gap under pressure", "method": {"name": "r²SCAN+rVV10, from cells of slightly less and more volume with the shape and atoms relaxed, at 0 K", "program": "dft", "known_error": "In our tests of r²SCAN on nine mostly stiff crystals without moments, the gap's dE/d ln V was on average 1.0 eV from the measured one and its dE/dP 7 meV per GPa, though a soft crystal's error per GPa can be many times that."}, "notes": ["Its molecules, chains or layers are only weakly bound to one another, so the modulus, and any slope per GPa, is rough.", "The remaining notes are on the crystal's structure and ground state.", "The ground state's two gaps alone don't show whether spin–orbit coupling has inverted the bands.", "With spin–orbit coupling a gap in r²SCAN+rVV10 is usually too narrow, unless the bands are inverted, so it needn't be nearer the real one than the gap without."], "caution": "Some of these results are doubtful; see the notes after them.", "structure": {"cell": {"a": 3.451, "c": 21.485}, "sites": [["W", "1a", 0, 0, 0], ["W", "1a", 0, 0, 0.348], ["W", "1b", "1/3", "2/3", 0.6652], ["Te", "1a", 0, 0, 0.5798], ["Te", "1a", 0, 0, 0.7506], ["Te", "1b", "1/3", "2/3", 0.0853], ["Te", "1b", "1/3", "2/3", 0.9146], ["Se", "1b", "1/3", "2/3", 0.2729], ["Se", "1b", "1/3", "2/3", 0.4232]], "relaxed_in": "r²SCAN+rVV10", "starting_structure": "a calculated one from the Alexandria database"}, "values": {"gap_slope_with_pressure_meV_per_GPa": 42.1, "gap_slope_with_log_volume_eV": -1.35, "least_direct_gap_slope_with_log_volume_eV": -1.35, "hydrostatic_bulk_modulus_GPa": 32.1}, "ground_state": {"method": "r²SCAN+rVV10", "program": "dft", "energy_above_hull_meV_per_atom": 61, "band_gap_eV": 0.43, "band_gap_with_spin_orbit_eV": 0.22, "magnetic_order": "none"}, "notes_on_the_results": {"notes": ["With 2% less and more volume (steps of 0.02 in ln V), and the shape and atoms relaxed, the pressure changes by +0.73 and −0.55 GPa, which is a bulk modulus of 32.1 GPa. Each 1% of volume changes a by 0.14% and c by 0.72%.", "The r²SCAN+rVV10 gap changes by +26 meV when squeezed and by −28 meV when stretched, so dE/d ln V is −1.35 eV and dE/dP is 42.1 meV per GPa.", "The gap stays direct, so the least direct gap has nearly the same slope.", "Its elastic constants didn't settle whether the structure is mechanically stable, and these results are for it with its symmetry kept.", "Spin–orbit coupling may invert the bands, and these values, which leave it out, could then be far off.", "The remaining notes are on the crystal's structure and ground state.", "In r²SCAN+rVV10, a gap as narrow as this crystal's is often half the real one, or less."]}, "run_times": {"this_property": ["r²SCAN+rVV10 relaxation in a fixed cell, 7 runs (9 atoms, 225 k-points): from 7 s (1 step) to 23 s (5 steps) on 16 vCPUs (AMD EPYC), summing to 93 s.", "r²SCAN+rVV10 single point with band energies, 3 runs (9 atoms, 144 k-points, bands at 28 k-points): 14 to 19 s each on 4 vCPUs (AMD EPYC), summing to 51 s.", "Together these used 28 vCPU-minutes."]}}